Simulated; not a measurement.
{"formula": "C22H32CdN12O10", "space_group": "P-1", "property": "orbital make-up of the electronic states", "method": {"name": "r²SCAN+rVV10, with Löwdin's projections of the states", "program": "our DFT code", "known_error": "In our tests on 61 crystals, our DFT code and VASP agreed within 0.05 eV on a centre and 1 point on a share nine times in ten, but another choice of orbitals often changes a share by 10 to 60% of itself, and typically moves a centre by 0.1 eV, or by 0.3 for an early metal's d and 0.7 for a metal's p."}, "notes": ["Our DFT code projects the states on free atoms' orbitals, made orthogonal by Löwdin's method, and our own script averages over energy, so counts and shares are approximate.", "A shell's centre is the mean energy of the middle 80% of its filled states, over all its element's atoms, and its marks are the means around their 10% and 90% points. Its count includes its share of the bonds, so a formally empty shell has one too.", "In our tests against measurement (in arXiv:1505.05245 and arXiv:2007.11150), r²SCAN put the d states of Zn and Cd 1.6 to 3.2 eV too high.", "Energies are from the valence-band top, and states are counted down to −12 eV, or −17 for Cd 4d. A shell may have gaps between its marks, so its centre is a mean and needn't be a level. Weight in a distant band can pull a mark far out, and the centre too.", "The shares of the highest filled and the lowest empty state are means over any states that are degenerate with them. Those within 0.3 eV can differ, since a flatter band nearby can outweigh that state.", "The rest of the states lies in shells that aren't named, such as most elements' outer s, or in no orbital, as between the atoms. Most metals' empty p shells aren't projected on, so their neighbours' counts and shares take in part of that weight.", "The remaining notes are on the crystal's structure and ground state.", "In a crystal of molecules, the gap in r²SCAN+rVV10 was typically 35 to 45% narrower than by G₀W₀ in our tests."], "caution": "Some of these results are doubtful; see the notes after them.", "values": {"filled_shells": {"Cd 4d": {"electrons_per_atom": 10.0, "centre_eV": -6.06, "lower_mark_eV": -7.0, "upper_mark_eV": -3.7}, "C 2p": {"electrons_per_atom": 2.6, "centre_eV": -5.34, "lower_mark_eV": -9.9, "upper_mark_eV": -1.3}, "O 2p": {"electrons_per_atom": 4.9, "centre_eV": -3.72, "lower_mark_eV": -7.7, "upper_mark_eV": -1.2}, "N 2p": {"electrons_per_atom": 3.3, "centre_eV": -4.39, "lower_mark_eV": -10.0, "upper_mark_eV": -0.9}, "H 1s": {"electrons_per_atom": 0.6, "centre_eV": -5.94, "lower_mark_eV": -9.4, "upper_mark_eV": -3.1}}, "shares_within_0.3_eV_of_the_valence_band_top_percent": {"N 2p": 46, "C 2p": 31, "O 2p": 19, "H 1s": 3, "the rest": 1}, "shares_within_0.3_eV_of_the_conduction_band_bottom_percent": {"C 2p": 68, "N 2p": 27, "O 2p": 1, "H 1s": 1, "the rest": 3}, "shares_of_the_highest_filled_state_percent": {"N 2p": 48, "C 2p": 31, "O 2p": 18, "H 1s": 2, "the rest": 1}, "shares_of_the_lowest_empty_state_percent": {"C 2p": 69, "N 2p": 27, "O 2p": 1, "H 1s": 1, "the rest": 3}}, "structure": {"cell": {"a": 8.479, "b": 8.82, "c": 10.583, "alpha": 107.53, "beta": 107.1, "gamma": 102.75}, "sites": [["Cd", "1a", 0, 0, 0], ["C", "2i", 0.1148, 0.7119, 0.4503], ["C", "2i", 0.1343, 0.2319, 0.4966], ["C", "2i", 0.1812, 0.5003, 0.666], ["C", "2i", 0.2277, 0.6039, 0.1109], ["C", "2i", 0.2928, 0.4942, 0.0347], ["C", "2i", 0.3578, 0.556, 0.6905], ["C", "2i", 0.3786, 0.1643, 0.4498], ["C", "2i", 0.4359, 0.4482, 0.621], ["C", "2i", 0.4431, 0.2725, 0.8754], ["C", "2i", 0.4622, 0.5557, 0.04], ["C", "2i", 0.478, 0.828, 0.193], ["O", "2i", 0.0343, 0.8758, 0.1658], ["O", "2i", 0.0377, 0.0899, 0.4084], ["O", "2i", 0.1055, 0.2583, 0.1863], ["O", "2i", 0.2719, 0.0279, 0.0099], ["O", "2i", 0.4086, 0.5168, 0.3625], ["N", "2i", 0.0697, 0.342, 0.5712], ["N", "2i", 0.1442, 0.6258, 0.7454], ["N", "2i", 0.2973, 0.7569, 0.8173], ["N", "2i", 0.3155, 0.7687, 0.1872], ["N", "2i", 0.3139, 0.2875, 0.5264], ["N", "2i", 0.4262, 0.7187, 0.7865], ["H", "2i", 0.0236, 0.3111, 0.2161], ["H", "2i", 0.0422, 0.9581, 0.256], ["H", "2i", 0.1332, 0.7688, 0.3749], ["H", "2i", 0.0981, 0.5574, 0.1111], ["H", "2i", 0.1484, 0.856, 0.1869], ["H", "2i", 0.157, 0.6022, 0.4315], ["H", "2i", 0.19, 0.8036, 0.5601], ["H", "2i", 0.2231, 0.3432, 0.2385], ["H", "2i", 0.2099, 0.3631, 0.9738], ["H", "2i", 0.2999, 0.9383, 0.9474], ["H", "2i", 0.3111, 0.214, 0.8651], ["H", "2i", 0.3258, 0.0435, 0.4556], ["H", "2i", 0.3792, 0.1181, 0.0864], ["H", "2i", 0.339, 0.1485, 0.3375], ["H", "2i", 0.4527, 0.0372, 0.7465], ["H", "2i", 0.4793, 0.7876, 0.498]], "relaxed_in": "r²SCAN+rVV10", "starting_structure": "a measured one from the Crystallography Open Database"}, "ground_state": {"method": "r²SCAN+rVV10", "program": "our DFT code", "energy_above_hull_meV_per_atom": 178, "magnetic_order": "none"}, "notes_on_the_results": {"notes": ["What a shell has below the lowest energy that is counted, as in the 2s bands of N, O and F, is left out, so its count can be short. That limit may run through a band here, so the marks and centres of N 2p may depend on it.", "The remaining notes are on the crystal's structure and ground state.", "Its volume ends 6% smaller than in the measured structure from which it began. The calculation leaves out thermal and zero-point expansion."]}, "run_times": {"this_property": ["Our DFT code, r²SCAN+rVV10 single point with density of states (77 atoms, 48 k-points, 336-point k-mesh for the density of states): 2.6 min on 16 vCPUs (AMD EPYC)."]}}